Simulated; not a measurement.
{"material": "amorphous SiO₂/largely crystalline HfO₂ with an oxide layer of 75% Mo and 25% Tc", "family": "dipole layers between amorphous silica and largely crystalline hafnia", "design": {"dopant": "Tc", "codopant": "Mo", "share": 75}, "added_cations_1e14_per_cm2": {"Mo": 5.44, "Tc": 1.81}, "method": "Learned potentials made this structure. NEP89 quenched the two films, and PET-MAD relaxed them, and then, with every mass set to 25 u, melted the middle of the stack at 5000 K, held it at 3200 K for 4.5 ps, cooled it to 1400 K in 9 ps and then to 100 K, and relaxed it. r²SCAN at 500 eV (PAW, Γ point, dipole correction) then relaxed it for up to 12 steps, towards 0.12 eV/Å. Atoms tagged 0 stayed where the potentials put them, and those tagged 2 moved as one body. The undoped stacks' and crystalline oxides' values were calculated beforehand in the DFT code, with the same PAW files. A threshold shift is the vacuum step of a blank, which is the same stack with a layer of HfO₂, less this stack's. In trials with Tc alone, no chain of bonds joined the silica to the hafnia in 8 of 11 cells. The shift of such a cell is that of two separate faces with the oxide between them, and not of a bonded gate stack.", "check_against_measurements": "This method missed its check: for six elements, differences between mean shifts were 0.32 V off, where 0.25 was allowed and predicting no change gives 0.44. That supports a large change's direction, and not its size. The other quantities are unchecked. No measured shift was compared for Mo. No measured shift was compared for Tc.", "limits": "There is no silicon channel, gate metal or fixed charge, and the layer was put at the interface by hand. The potentials have no explicit long-range electrostatics. PET-MAD's energies favour large dipoles more than r²SCAN's do, so it probably exaggerates differences between layers. The slab's free faces can set its gap. The melt's height is fixed by an assumed volume for each oxide, which the added thickness mostly repeats.", "note": "This is one small glass. Its step scatters from glass to glass by 0.6 to 1.2 V, depending on the layer, so only the mean of many is a prediction. A state's shares are as the DFT code divides it among the atoms, and another division would give other shares.", "zero_of_the_shifts": "The blank only adds HfO₂ to HfO₂, which should shift nothing, yet its vacuum step lies 0.26 ± 0.05 V from that of the stack with no layer, for an unknown cause. So the zero of these shifts is unsure by about that much, and those from the blank were mostly more negative than the measured ones.", "r2SCAN": {"vacuum_step_hafnia_less_silica_eV": -1.37, "slab_gap_eV": 2.578, "highest_filled_state_shares": {"Si": 0.0, "O": 0.94, "Hf": 0.06, "Mo": 0.0, "Tc": 0.0}, "lowest_empty_state_shares": {"Si": 0.0, "O": 0.49, "Hf": 0.03, "Mo": 0.0, "Tc": 0.48}, "threshold_shift_V": -0.772, "largest_force_left_eV_per_angstrom": 0.088, "dopants": {"Mo": {"effective_coordination_number": 3.82, "oxygen_bond_angstrom": 1.765, "share_of_its_oxygens_on_Si": 0.29, "share_of_its_oxygens_on_Hf": 0.38}, "Tc": {"effective_coordination_number": 3.86, "oxygen_bond_angstrom": 1.707, "share_of_its_oxygens_on_Si": 0.12, "share_of_its_oxygens_on_Hf": 0.25}}, "Si_O_Si_bridges": 44, "oxygens_on_one_Si": 8, "O_O_bonds": 0}, "structure_from_the_learned_potentials": {"cell_angstrom": [10.5, 10.5, 31.0], "elements": "Si Si O O O Si O Si Si O O Si O O Si O O O O O O Si O O Si Si Si Si O O O Si O O O O Si O Si O O O O O Si O O O Si O O Si O Si O O Si O O O Si O Si O O O O O Si O Si O Hf O Hf O O O O O O O O O Hf Hf Hf Hf O O O O O O O Hf Hf Hf O O O O O Hf Hf O O O O Hf O Hf O O O Hf O Hf Hf O Hf O O Hf O O O O Hf Hf Hf O Hf O O O O O Hf O Hf O O O O O O O O Mo Mo O O O O O Mo O O Mo O O O O O O O O O O Tc Mo Tc O O O Mo", "tags": "110100111011100001001011010000100110001000000011011111000101111100111011111111111121212121222112112221222221222212122122121212212121112121111222111111111111111111111111111111111", "positions_angstrom": [[9.92, 4.968, 12.469], [5.698, 7.525, 9.354], [6.332, 1.3, 5.055], [1.502, 3.124, 11.216], [5.314, 8.679, 8.263], [4.929, 1.329, 5.909], [3.122, 0.516, 12.123], [7.736, 3.86, 10.405], [8.825, 8.873, 15.358], [9.841, 3.925, 6.782], [6.198, 4.331, 10.784], [8.72, 1.192, 11.439], [10.159, 1.268, 10.694], [1.359, 10.039, 5.302], [8.41, 9.022, 7.249], [3.289, 8.158, 5.482], [5.456, 6.79, 6.278], [8.933, 4.604, 11.216], [3.045, 9.826, 7.495], [9.927, 9.384, 6.82], [4.466, 6.605, 9.859], [8.284, 3.799, 7.244], [4.351, 2.373, 10.596], [7.288, 9.347, 15.321], [10.483, 0.13, 5.947], [8.677, 7.652, 12.854], [7.74, 1.018, 5.829], [6.879, 6.454, 6.973], [4.402, 2.863, 5.989], [0.426, 1.409, 6.817], [2.13, 1.091, 9.781], [3.821, 6.833, 6.261], [3.861, 0.31, 5.219], [4.146, 2.81, 20.186], [10.082, 3.712, 13.466], [8.003, 7.577, 6.644], [0.567, 2.962, 7.208], [3.082, 6.84, 7.739], [0.917, 2.09, 10.116], [7.867, 2.301, 6.816], [8.279, 9.181, 8.841], [9.19, 0.723, 5.076], [6.716, 6.516, 8.592], [3.444, 5.372, 5.635], [4.472, 10.071, 8.268], [1.948, 3.514, 6.634], [8.944, 1.38, 13.03], [4.361, 10.394, 9.836], [2.856, 9.693, 5.864], [9.258, 6.201, 13.231], [7.734, 2.314, 10.858], [3.42, 5.802, 8.91], [6.472, 8.254, 10.546], [9.99, 2.186, 13.956], [8.104, 3.951, 8.836], [0.556, 2.949, 8.826], [3.469, 4.04, 6.584], [9.391, 8.731, 13.835], [7.447, 10.14, 6.611], [2.015, 9.432, 14.536], [4.892, 3.621, 11.466], [8.848, 7.433, 16.108], [2.067, 4.647, 11.23], [5.336, 2.995, 12.895], [3.98, 4.497, 8.089], [5.157, 0.792, 7.442], [2.144, 5.35, 9.773], [7.955, 10.321, 11.179], [3.505, 0.989, 10.634], [7.414, 4.981, 6.548], [7.946, 8.914, 10.41], [8.949, 7.958, 11.268], [7.62, 6.711, 21.828], [9.138, 5.006, 16.321], [7.5, 1.555, 21.768], [6.2, 9.341, 18.614], [1.04, 10.108, 20.966], [1.298, 9.162, 18.333], [3.775, 10.202, 21.118], [0.575, 2.498, 20.319], [8.741, 5.5, 18.948], [9.187, 5.434, 21.69], [2.438, 9.591, 25.936], [2.792, 5.194, 21.707], [2.436, 2.907, 24.411], [2.271, 3.643, 20.523], [5.935, 8.156, 24.416], [9.638, 9.066, 20.48], [4.186, 6.752, 23.93], [6.087, 0.105, 22.338], [9.437, 9.587, 25.941], [7.685, 9.274, 24.124], [2.435, 1.53, 25.883], [9.594, 7.905, 22.266], [6.072, 1.02, 20.177], [4.188, 0.241, 25.508], [2.488, 8.841, 20.192], [9.472, 3.94, 20.31], [2.436, 6.781, 25.886], [0.686, 9.274, 24.12], [0.689, 6.753, 23.929], [4.647, 9.097, 13.469], [0.686, 4.024, 24.118], [5.936, 2.907, 24.411], [7.687, 0.24, 25.509], [2.434, 4.339, 25.937], [7.684, 6.754, 23.93], [0.736, 4.996, 20.358], [4.185, 1.503, 23.927], [7.686, 5.49, 25.509], [0.688, 1.502, 23.925], [9.436, 2.906, 24.41], [7.183, 3.149, 17.394], [5.937, 4.335, 25.94], [3.55, 9.84, 18.565], [4.186, 5.491, 25.512], [7.687, 1.502, 23.926], [5.782, 9.337, 20.776], [0.687, 5.49, 25.508], [9.436, 6.777, 25.884], [0.405, 1.257, 21.85], [4.186, 4.025, 24.123], [2.431, 7.782, 22.183], [9.436, 8.156, 24.415], [9.102, 0.217, 21.635], [4.189, 9.277, 24.119], [9.436, 1.526, 25.879], [5.301, 6.888, 15.092], [2.437, 8.157, 24.414], [4.42, 1.453, 21.804], [0.687, 0.241, 25.507], [2.356, 3.984, 18.412], [4.332, 6.518, 21.836], [5.936, 2.744, 22.358], [5.936, 9.585, 25.945], [0.609, 6.364, 17.617], [9.437, 4.337, 25.938], [2.422, 2.319, 22.174], [5.9, 2.755, 19.058], [9.352, 2.719, 22.215], [0.72, 6.458, 21.791], [5.937, 1.525, 25.878], [7.687, 4.025, 24.121], [5.933, 6.776, 25.886], [7.632, 2.995, 20.147], [5.249, 1.431, 17.638], [3.172, 5.468, 16.16], [1.17, 1.234, 17.324], [6.392, 1.348, 14.995], [5.834, 8.363, 14.458], [4.983, 10.143, 17.628], [7.094, 7.716, 13.19], [9.808, 9.922, 16.116], [4.838, 9.35, 16.079], [9.441, 2.174, 15.499], [4.842, 3.506, 15.704], [9.457, 6.651, 17.725], [3.065, 6.7, 18.6], [4.358, 7.854, 20.34], [0.223, 10.378, 17.675], [6.045, 5.593, 21.377], [5.875, 7.943, 22.378], [0.933, 5.435, 12.059], [3.587, 1.141, 14.943], [7.653, 8.372, 20.636], [3.618, 4.602, 11.754], [9.751, 3.17, 18.211], [0.945, 1.49, 13.903], [9.264, 8.197, 18.583], [7.378, 3.854, 14.708], [3.403, 5.244, 17.794], [8.819, 3.376, 16.771], [5.957, 2.917, 14.609], [0.711, 7.689, 20.274], [4.995, 4.637, 18.27], [9.602, 0.244, 19.011], [2.482, 0.414, 13.892]]}, "structure_after_r2SCAN": {"cell_angstrom": [10.5, 10.5, 31.0], "elements": "Si Si O O O Si O Si Si O O Si O O Si O O O O O O Si O O Si Si Si Si O O O Si O O O O Si O Si O O O O O Si O O O Si O O Si O Si O O Si O O O Si O Si O O O O O Si O Si O Hf O Hf O O O O O O O O O Hf Hf Hf Hf O O O O O O O Hf Hf Hf O O O O O Hf Hf O O O O Hf O Hf O O O Hf O Hf Hf O Hf O O Hf O O O O Hf Hf Hf O Hf O O O O O Hf O Hf O O O O O O O O Mo Mo O O O O O Mo O O Mo O O O O O O O O O O Tc Mo Tc O O O Mo", "tags": "110100111011100001001011010000100110001000000011011111000101111100111011111111111121212121222112112221222221222212122122121212212121112121111222111111111111111111111111111111111", "positions_angstrom": [[9.954, 5.061, 12.449], [5.728, 7.543, 9.364], [6.332, 1.3, 5.055], [1.517, 3.198, 11.223], [5.314, 8.679, 8.263], [4.929, 1.329, 5.909], [3.216, 0.634, 12.142], [7.804, 3.932, 10.423], [9.102, 8.998, 15.434], [9.841, 3.925, 6.782], [6.268, 4.398, 10.814], [8.814, 1.241, 11.504], [10.242, 1.283, 10.732], [1.359, 10.039, 5.302], [8.41, 9.022, 7.249], [3.289, 8.158, 5.482], [5.456, 6.79, 6.278], [9.009, 4.748, 11.15], [3.045, 9.826, 7.495], [9.927, 9.384, 6.82], [4.49, 6.622, 9.86], [8.284, 3.799, 7.244], [4.469, 2.427, 10.62], [7.591, 9.548, 15.414], [10.483, 0.13, 5.947], [8.781, 7.78, 12.903], [7.74, 1.018, 5.829], [6.879, 6.454, 6.973], [4.402, 2.863, 5.989], [0.426, 1.409, 6.817], [2.219, 1.188, 9.788], [3.821, 6.833, 6.261], [3.861, 0.31, 5.219], [4.523, 3.169, 20.388], [10.093, 3.768, 13.402], [8.003, 7.577, 6.644], [0.567, 2.962, 7.208], [3.082, 6.84, 7.739], [0.97, 2.137, 10.131], [7.867, 2.301, 6.816], [8.279, 9.181, 8.841], [9.19, 0.723, 5.076], [6.716, 6.516, 8.592], [3.444, 5.372, 5.635], [4.472, 10.071, 8.268], [1.948, 3.514, 6.634], [9.086, 1.372, 13.101], [4.395, 10.427, 9.834], [2.856, 9.693, 5.864], [9.247, 6.272, 13.221], [7.863, 2.427, 10.991], [3.443, 5.815, 8.912], [6.518, 8.273, 10.554], [10.123, 2.266, 13.978], [8.104, 3.951, 8.836], [0.556, 2.949, 8.826], [3.469, 4.04, 6.584], [9.615, 8.754, 13.904], [7.447, 10.14, 6.611], [2.213, 9.592, 14.624], [4.963, 3.689, 11.499], [9.069, 7.591, 16.249], [2.104, 4.708, 11.254], [5.409, 3.119, 12.96], [3.98, 4.497, 8.089], [5.157, 0.792, 7.442], [2.17, 5.39, 9.788], [7.988, 10.413, 11.16], [3.592, 1.061, 10.642], [7.414, 4.981, 6.548], [7.978, 8.979, 10.428], [9.017, 8.082, 11.309], [7.973, 7.069, 22.023], [9.445, 5.159, 16.441], [7.865, 1.907, 21.954], [6.5, 9.69, 18.798], [1.377, 10.46, 21.14], [1.603, 9.44, 18.51], [4.137, 10.565, 21.298], [0.944, 2.826, 20.505], [9.085, 5.721, 19.075], [9.52, 5.786, 21.823], [2.8, 9.938, 26.133], [3.158, 5.554, 21.893], [2.798, 3.254, 24.608], [2.641, 3.985, 20.727], [6.297, 8.503, 24.613], [9.984, 9.4, 20.619], [4.548, 7.1, 24.127], [6.445, 0.459, 22.524], [9.799, 9.934, 26.138], [8.047, 9.622, 24.32], [2.797, 1.878, 26.08], [9.947, 8.251, 22.451], [6.433, 1.36, 20.371], [4.55, 0.589, 25.705], [2.83, 9.209, 20.397], [9.833, 4.262, 20.465], [2.798, 7.128, 26.083], [1.048, 9.621, 24.317], [1.051, 7.1, 24.126], [4.874, 9.637, 13.659], [1.048, 4.371, 24.315], [6.298, 3.255, 24.608], [8.049, 0.587, 25.706], [2.796, 4.686, 26.134], [8.046, 7.102, 24.127], [1.093, 5.32, 20.568], [4.547, 1.85, 24.124], [8.049, 5.838, 25.706], [1.051, 1.85, 24.122], [9.798, 3.254, 24.607], [7.531, 3.323, 17.533], [6.3, 4.683, 26.137], [3.839, 10.156, 18.741], [4.548, 5.838, 25.708], [8.05, 1.85, 24.123], [6.127, 9.688, 20.956], [1.049, 5.837, 25.705], [9.799, 7.125, 26.08], [0.753, 1.607, 22.04], [4.549, 4.372, 24.32], [2.784, 8.146, 22.386], [9.798, 8.504, 24.612], [9.458, 0.57, 21.765], [4.551, 9.624, 24.316], [9.798, 1.874, 26.076], [5.378, 7.304, 15.144], [2.799, 8.504, 24.61], [4.788, 1.81, 22.001], [1.049, 0.589, 25.704], [2.721, 4.286, 18.618], [4.689, 6.878, 22.032], [6.304, 3.094, 22.555], [6.298, 9.932, 26.142], [0.921, 6.605, 17.702], [9.799, 4.684, 26.135], [2.78, 2.673, 22.375], [6.257, 3.069, 19.223], [9.715, 3.065, 22.409], [1.068, 6.802, 21.983], [6.299, 1.872, 26.075], [8.049, 4.372, 24.318], [6.296, 7.123, 26.083], [7.996, 3.317, 20.322], [5.51, 1.754, 17.841], [3.47, 5.661, 16.28], [1.414, 1.417, 17.326], [6.553, 1.517, 15.068], [6.034, 8.741, 14.56], [5.275, 10.47, 17.808], [7.217, 8.018, 13.255], [10.126, 10.009, 16.183], [5.167, 9.686, 16.256], [9.663, 2.332, 15.552], [5.029, 3.673, 15.784], [9.77, 6.88, 17.848], [3.502, 6.97, 18.68], [4.691, 8.203, 20.524], [0.5, 10.561, 17.747], [6.396, 5.96, 21.577], [6.228, 8.309, 22.568], [0.984, 5.521, 12.087], [3.699, 1.364, 15.027], [8.008, 8.717, 20.807], [3.661, 4.642, 11.767], [10.109, 3.357, 18.346], [1.104, 1.617, 13.898], [9.628, 8.412, 18.742], [7.505, 4.026, 14.692], [3.769, 5.493, 17.907], [9.172, 3.53, 16.907], [6.102, 3.075, 14.654], [1.074, 8.02, 20.469], [5.38, 4.897, 18.349], [9.894, 0.482, 19.089], [2.672, 0.564, 13.95]]}, "run_times": ["melt and quench of 2 cells with the learned potential PET-MAD, 64 runs (177 atoms): 2,484 to 8,202 s each on 4 vCPUs (AMD EPYC, Intel Xeon).", "r²SCAN relaxation, 128 runs (177 atoms): 149 to 1,150 s each on 16 vCPUs (AMD EPYC, Intel Xeon).", "HSE06 single point, 4 runs (177 atoms): 838 to 1,922 s each on 16 vCPUs (AMD EPYC, Intel Xeon)."]}